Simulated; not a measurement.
{"material": "amorphous Ta₂O₅", "defect": "B in place of Ta", "method": "These results are calculated by density functional theory, in the hybrid HSE06 unless a key names another functional. The film is modelled by 6 periodic cells, with no surface, which were chosen from 8 for a low energy and a wide gap. First the learned potential PET-MAD-S 1.6 quenched them from the melt at about 70 K/ps, with springs to keep hot anions from pairing. r²SCAN then aged each by keeping whichever of over 100 local disturbances lowered it, and r²SCAN+rVV10 relaxed it to zero stress. Plain r²SCAN then relaxed its atoms once more. Each site is a random Ta atom of a cell. The film only relaxes about the defect, and isn't melted or annealed with it, so an impurity that was there during growth may be bonded otherwise. Our plane-wave PAW DFT code relaxed each charge at fixed volume and spin, first in r²SCAN (500 eV) from distorted starts and from the neighbouring charges' structures, and then in HSE06 (450 eV) from the best of those, at Γ. Spin–orbit coupling and zero-point motion are left out. Charged cells have Kumagai and Oba's correction, and vertical levels that of Gake et al., both in our own code, with the film's dielectric constants from perturbation theory in r²SCAN, at Γ in one to three of its cells.", "known_error": "In our tests, mostly on vacancies, H and main-group guests in oxides and nitrides, a site's thermodynamic level in HSE06 moved by 0.05 eV in VASP at the same structures (root mean square), by 0.2 in a cell four times as large, and by 0.2 with 60% more starts, which moved a mean of six sites by 0.1. Most hardly moved, and a few by 1 eV or more. Those starts moved HSE06's vertical levels by 0.4 eV, and formation energies in both HSE06 and r²SCAN by 0.2, apart from two sites in Si₃N₄. Where we compared them, HSE06's gaps of such cells lay from about 1.5 eV under measured ones (SiO₂ and AlN) to about 1 over (Nb₂O₅), so whether a level near an edge is in a real film's gap isn't settled.", "check_against_measurements": "In HSE06, eleven vertical levels in amorphous oxides were 0.9 eV from measured absorption, photoemission and detrapping energies (root mean square), which misses our bar of 0.6, though an absorption also has the attraction that these leave out. The error in a change was 1.2 eV, against 2.1 for predicting none. HSE06's thermodynamic levels in two silicate glasses failed against redox potentials in melts: under 80% of pairs were in order, and changes were worse than predicting none. A melt compensates each charge and these cells don't, and the errors follow the defect's charge, by about 1 eV for each unit.", "definitions": "A level is the Fermi level at which two relaxed charges are equal in energy, whatever barrier lies between them. A vertical level keeps the atoms of its first charge, and has no attraction between electron and hole. Each method's edges are its own highest filled and lowest empty levels of the same cell with nothing added. They can be tail states, and they and the film's own traps can lie on the miscoordinated atoms that a fast quench leaves. U is the level at which a charge gains an electron less that at which it loses one. It is given only at sites where every carrier is on or beside the defect, and the spin on the B changes in both steps with no bond between anions made or broken, so its mean needn't be the difference of the mean levels. A carrier counts as spread if under about half of it lies in a sphere of 15 atoms' volume. So small a cell can't hold a shallow, hydrogen-like state. A state with no unpaired electron is spin-restricted. Each method has its own state of each charge, which is the lowest that it found, except that one with a spread carrier has to be 0.7 eV lower to count, and one with a carrier trapped elsewhere 0.5 eV. Charges that weren't tried can be lower, as the film itself can trap further carriers. A bond is any contact within 0.45 Å of the covalent radii's sum that no third atom bridges at over 80°. Formation energies have the Fermi level at the method's own valence edge, and exchange atoms with α-rhombohedral B and bcc Ta. They leave out what the glass itself gained, where undoing the defect shows a gain. If the B held all the change, its formal valence would be the charge plus 5. An atom's spin or share is that in its Voronoi cell.", "charges_tried": ["0", "−1", "−2"], "site": "1 of 6", "place_angstrom": [8.16, 3.8, 9.28], "bonds_of_the_Ta_that_was_there_in_r2scan": "O at 1.84, O at 1.85, O at 1.93, O at 2.00, O at 2.21, O at 2.44 Å", "the_host_cells_atoms_by_number_of_bonds_in_r2scan": {"O": {"2": 53, "3": 22}, "Ta": {"5": 9, "6": 20, "7": 1}}, "structure_before_relaxing_made_from_the_r2scan_host": {"lattice_angstrom": [[11.413, -0.349, -0.217], [-0.349, 11.32, 0.13], [-0.217, 0.13, 11.125]], "positions_angstrom": {"O1": [8.39, 8.03, 9.64], "O2": [5.21, 3.06, 1.51], "O3": [7.69, 10.3, 8.72], "O4": [4.25, 1.83, 8.13], "O5": [6.27, 1.08, 4.28], "O6": [5.85, 6.81, 9.1], "O7": [4.13, 5.44, 6.31], "O8": [10.69, 1.02, 4.06], "O9": [8.63, 0.53, 6.04], "O10": [5.92, 9.08, 10.5], "O11": [3.2, 9.25, 10.87], "O12": [-0.06, 3.34, 7.17], "O13": [9.57, 10.36, 0.02], "O14": [6.86, 10.73, 1.04], "O15": [0.57, 10.47, 2.25], "O16": [1.5, 1.7, 1.94], "O17": [8.65, 8.27, 1.44], "O18": [6.28, 3.87, 9.94], "O19": [6.14, 5.51, 0.68], "O20": [3.11, 7.39, 8.04], "O21": [9.28, 5.94, 2.8], "O22": [1.87, -0.03, 10.65], "O23": [9.98, 3.54, 9.46], "O24": [7.25, 4.32, 3.04], "O25": [9.88, 3.52, 2.8], "O26": [8.43, 2.85, 4.96], "O27": [3.79, 1.83, 3.54], "O28": [4.26, 0.06, 5.82], "O29": [0.79, 9.4, 8.11], "O30": [2.76, 4.32, 2.14], "O31": [4.85, 0.27, 10.2], "O32": [7.99, 2.65, 7.74], "O33": [5.07, 8.6, 1.82], "O34": [8.62, 4.3, 0.26], "O35": [10.56, 4.83, 5.13], "O36": [10.38, 7.06, 7.51], "O37": [-0.1, 9.56, 10.89], "O38": [4.64, -0.11, 1.82], "O39": [7.36, 7.9, 7.12], "O40": [9.51, 7.58, 5.26], "O41": [2.03, 5.76, 4.74], "O42": [10.84, 8.05, 3.03], "O43": [1.51, 5.67, 7.2], "O44": [3.31, 2.27, -0.01], "O45": [3.38, 6.04, 10.67], "O46": [-0.06, 10.22, 5.11], "O47": [5.37, 9.81, 4.08], "O48": [7.79, 2.05, 1.37], "O49": [1.08, 4.5, 9.56], "O50": [0.58, 5.94, 2.25], "O51": [5.66, 3.14, 6.14], "O52": [4.26, 6.37, 3.05], "O53": [8.23, 5.36, 8.29], "O54": [10.3, 0.76, 1.53], "O55": [6.51, 0.71, 7.27], "O56": [1.75, 1.97, 8.68], "O57": [1.31, 8.18, 5.63], "O58": [0.87, 3.44, 4.14], "O59": [4.16, 7.89, 5.22], "O60": [0.0, 1.75, 10.65], "O61": [-0.08, 3.71, 1.16], "O62": [7.08, 7.5, 3.71], "O63": [2.76, 10.75, 8.67], "O64": [1.24, 7.51, 9.92], "O65": [10.34, 6.47, 0.13], "O66": [8.16, 1.45, 9.95], "O67": [2.15, 7.98, 2.87], "O68": [8.76, 9.84, 3.85], "O69": [7.89, 5.47, 5.55], "O70": [9.85, 9.88, 6.76], "O71": [5.2, 9.53, 7.87], "O72": [10.32, 0.97, 8.2], "O73": [2.59, 10.44, 4.03], "O74": [3.85, 4.58, 8.75], "O75": [2.52, 3.27, 6.22], "Ta76": [1.1, 9.34, 3.69], "Ta77": [3.37, 2.61, 1.91], "Ta78": [4.61, 0.02, 3.74], "Ta79": [1.64, 9.44, 9.86], "Ta80": [-0.04, 2.52, 2.77], "Ta81": [3.16, 1.22, 9.7], "Ta82": [8.88, 4.51, 4.22], "Ta83": [5.29, 7.96, 3.55], "Ta84": [5.01, 10.03, 0.52], "Ta85": [5.13, 5.49, 10.12], "Ta86": [-0.27, 8.85, 6.7], "Ta87": [9.63, 10.88, 5.09], "Ta88": [9.72, 8.22, -0.1], "Ta89": [4.08, 3.7, 7.03], "Ta90": [6.92, 3.82, 1.33], "Ta91": [2.92, 6.97, 6.23], "Ta92": [0.11, 2.85, 9.08], "Ta93": [0.8, 4.33, 5.88], "Ta94": [10.36, 4.92, 1.32], "Ta95": [4.39, 11.24, 7.65], "Ta96": [2.38, 6.06, 2.94], "Ta97": [8.63, 6.63, 6.84], "Ta98": [8.56, 0.57, 0.56], "Ta99": [8.53, 0.69, 8.09], "Ta100": [6.61, 8.67, 8.83], "Ta101": [0.32, 0.05, 0.55], "Ta102": [9.0, 7.9, 3.32], "Ta103": [2.12, 6.02, 9.21], "Ta104": [7.01, 1.89, 5.72], "B105": [8.16, 3.8, 9.28]}}, "gap_in_hse06_ev": 4.85, "gap_in_r2scan_ev": 3.75, "levels": [{"charges": "0/−1", "above_valence_edge_in_hse06_ev": 2.43, "below_conduction_edge_in_hse06_ev": 2.43, "above_valence_edge_in_r2scan_ev": 1.44, "notes_on_hse06": ["Here a carrier lies mainly on the film's atoms beyond the defect's first neighbours at charge 0, in a trap that the film has anyway or that the defect made."]}, {"charges": "−1/−2", "above_valence_edge_in_hse06_ev": 0.84, "below_conduction_edge_in_hse06_ev": 4.01, "above_valence_edge_in_r2scan_ev": 0.2, "notes_on_hse06": ["Here the spin changes on the atoms beside the B, and hardly on the B itself."]}, {"charges": "0/−2", "above_valence_edge_in_hse06_ev": 1.63, "below_conduction_edge_in_hse06_ev": 3.22, "above_valence_edge_in_r2scan_ev": 0.82, "notes_on_hse06": ["Here a carrier lies mainly on the film's atoms beyond the defect's first neighbours at charge 0, in a trap that the film has anyway or that the defect made."]}], "vertical_levels": [{"from_charge": "−1", "to_charge": "−2", "above_valence_edge_in_hse06_ev": 2.49, "below_conduction_edge_in_hse06_ev": 2.37}], "states_in_hse06": [{"charge": "0", "unpaired_electrons": 0, "carriers": "some trapped elsewhere in the film", "lowest_of_the_charges_tried_at_fermi_levels": "below 1.63 eV", "formation_energy_in_r2scan_ev": 5.14, "bonds_of_the_added_B": "O at 1.35, O at 1.37, O at 1.38 Å", "new_bonds_between_anions": ["O50–O61 at 1.45 Å"], "trapped_pairs": [{"what": "two holes, in a new bond", "mainly_on": [{"atom": "O50", "from_the_added_atom_angstrom": 5.9, "bonds": "O at 1.45, Ta at 2.09, Ta at 2.09 Å"}, {"atom": "O61", "from_the_added_atom_angstrom": 4.9, "bonds": "O at 1.45, Ta at 2.06, Ta at 2.43 Å"}]}], "unpaired_electrons_tried_in_either_method": [0, 2], "starts": {"HSE06": 3, "r²SCAN": 13}, "largest_force_ev_per_angstrom": 0.038, "relaxed_positions_of_atoms_that_moved_over_0.15_angstrom": {"O2": [5.27, 2.9, 1.77], "O3": [7.77, 10.13, 8.43], "O8": [10.82, 1.0, 4.12], "O13": [9.63, 10.4, 0.16], "O18": [5.93, 3.82, 10.3], "O19": [5.95, 5.57, 0.79], "O23": [9.68, 3.42, 9.1], "O24": [7.32, 4.34, 2.84], "O25": [9.96, 3.51, 2.66], "O27": [3.59, 1.64, 3.64], "O28": [4.19, -0.09, 5.85], "O30": [2.92, 4.17, 2.24], "O32": [8.11, 2.57, 7.57], "O34": [8.61, 4.53, 0.41], "O39": [7.45, 7.64, 7.23], "O42": [10.78, 8.16, 2.83], "O48": [7.84, 2.14, 1.16], "O49": [0.89, 4.6, 9.53], "O50": [0.73, 5.46, 1.97], "O53": [8.47, 4.93, 7.76], "O60": [-0.1, 1.92, 10.72], "O61": [0.37, 4.24, 1.27], "O65": [10.5, 6.64, 0.24], "O66": [8.08, 1.02, 9.89], "O67": [1.87, 7.71, 2.75], "O69": [7.89, 5.59, 5.23], "O73": [2.72, 10.12, 3.92], "Ta77": [3.46, 2.45, 1.97], "Ta82": [8.75, 4.43, 4.05], "Ta88": [9.71, 8.36, -0.01], "Ta90": [6.8, 3.79, 1.07], "Ta94": [10.12, 5.09, 1.23], "Ta96": [2.52, 5.94, 2.93], "Ta97": [8.73, 6.47, 6.7], "Ta101": [0.39, 0.17, 0.62], "B105": [8.74, 3.65, 8.15]}}, {"charge": "−1", "unpaired_electrons": 1, "carriers": "on or beside the defect", "formation_energy_in_r2scan_ev": 6.58, "correction_included_in_hse06_ev": 0.3, "bonds_of_the_added_B": "O at 1.34, O at 1.34, O at 1.40 Å", "atoms_with_most_spin": [{"atom": "O23", "spin": 0.82, "from_the_added_atom_angstrom": 1.4, "bonds": "B at 1.40, Ta at 2.24 Å"}], "other_minima": [{"uncorrected_energy_over_this_in_hse06_ev": -0.37, "unpaired_electrons": 1, "carriers": "some trapped elsewhere in the film"}], "unpaired_electrons_tried_in_either_method": [1], "starts": {"HSE06": 4, "r²SCAN": 10}, "largest_force_ev_per_angstrom": 0.013, "relaxed_positions_of_atoms_that_moved_over_0.15_angstrom": {"O3": [7.8, 10.06, 8.44], "O18": [5.97, 3.85, 10.24], "O19": [5.93, 5.6, 0.72], "O23": [9.57, 3.32, 9.19], "O24": [7.18, 4.34, 2.86], "O32": [8.11, 2.56, 7.56], "O34": [8.61, 4.61, 0.54], "O35": [10.4, 4.89, 5.24], "O39": [7.54, 7.58, 7.26], "O45": [3.19, 5.96, 10.66], "O48": [7.8, 2.12, 1.09], "O49": [0.8, 4.54, 9.51], "O53": [8.65, 4.91, 7.82], "O65": [10.48, 6.56, 0.19], "O66": [8.1, 1.0, 9.82], "O69": [7.82, 5.61, 5.32], "O74": [3.68, 4.56, 8.73], "Ta82": [8.6, 4.49, 4.03], "Ta90": [6.89, 3.86, 0.99], "Ta93": [0.63, 4.41, 5.83], "Ta97": [8.83, 6.46, 6.68], "Ta99": [8.56, 0.5, 8.01], "Ta100": [6.64, 8.52, 8.8], "B105": [8.71, 3.61, 8.12]}}, {"charge": "−2", "unpaired_electrons": 0, "lowest_of_the_charges_tried_at_fermi_levels": "above 1.63 eV", "formation_energy_in_r2scan_ev": 6.78, "correction_included_in_hse06_ev": 0.72, "bonds_of_the_added_B": "O at 1.35, O at 1.37, O at 1.38 Å", "unpaired_electrons_tried_in_either_method": [0], "starts": {"HSE06": 2, "r²SCAN": 8}, "largest_force_ev_per_angstrom": 0.037, "relaxed_positions_of_atoms_that_moved_over_0.15_angstrom": {"O2": [5.24, 3.02, 1.68], "O3": [7.79, 10.09, 8.44], "O18": [5.98, 3.85, 10.27], "O19": [5.98, 5.61, 0.75], "O23": [9.69, 3.4, 9.12], "O24": [7.22, 4.33, 2.87], "O32": [8.12, 2.55, 7.58], "O34": [8.63, 4.6, 0.54], "O35": [10.42, 4.84, 5.23], "O39": [7.48, 7.61, 7.25], "O48": [7.83, 2.12, 1.12], "O49": [0.89, 4.57, 9.56], "O53": [8.49, 4.9, 7.77], "O65": [10.49, 6.55, 0.18], "O66": [8.12, 0.99, 9.85], "O69": [7.83, 5.65, 5.26], "Ta82": [8.66, 4.48, 4.05], "Ta90": [6.91, 3.86, 1.01], "Ta97": [8.76, 6.45, 6.71], "Ta99": [8.6, 0.54, 8.03], "B105": [8.75, 3.62, 8.16]}}]}